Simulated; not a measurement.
{"material": "amorphous SiO₂/largely crystalline HfO₂ with an oxide layer of 50% Al and 50% Ce, at 10.9×10¹⁴ cations/cm²", "family": "thinner and thicker dipole layers between amorphous silica and largely crystalline hafnia", "design": {"dopant": "Al", "codopant": "Ce", "share": 50, "cations": 12}, "added_cations_1e14_per_cm2": {"Al": 5.44, "Ce": 5.44}, "method": "Learned potentials made this structure. NEP89 quenched the two films, and PET-MAD relaxed them, and then, with every mass set to 25 u, melted the middle of the stack at 5000 K, held it at 3200 K for 4.5 ps, cooled it to 1400 K in 9 ps and then to 100 K, and relaxed it. r²SCAN at 500 eV (PAW, Γ point, dipole correction) then relaxed it for up to 12 steps, towards 0.12 eV/Å. Atoms tagged 0 stayed where the potentials put them, and those tagged 2 moved as one body. The undoped stacks' and crystalline oxides' values were calculated beforehand in the DFT code, with the same PAW files. A threshold shift is the vacuum step of a blank, which is the same stack with a layer of HfO₂, less this stack's. The blank's layer has as many cations as this one. What HSE06 adds to the blank is taken from a blank with eight. No cell was tested for whether bonds still join the silica to the hafnia.", "check_against_measurements": "At this dose the method failed its check. With La, Al and Y, mean shifts from the blank were 0.37 V off, where predicting no shift gives 0.29, though the three came out in the measured order. From the stack with no layer, which wasn't the check's zero, they were 0.20 V off. The measured values were interpolated or scaled from other doses, and the other elements and quantities are unchecked at this one. Measured with Al alone, in other stacks: +40 mV for each 10¹⁴/cm² (Suarez-Segovia et al., IEEE Electron Device Letters), and +0.12 V for 0.56 nm of its oxide (Zheng et al., IEEE Transactions on Electron Devices, 2022). No measured shift was compared for Ce.", "limits": "There is no silicon channel, gate metal or fixed charge, and the layer was put at the interface by hand. The potentials have no explicit long-range electrostatics. PET-MAD's energies favour large dipoles more than r²SCAN's do, so it probably exaggerates differences between layers. The slab's free faces can set its gap. The melt's height is fixed by an assumed volume for each oxide, which the added thickness mostly repeats.", "note": "This is one small glass. Its step scatters from glass to glass by 0.6 to 1.2 V, depending on the layer, so only the mean of many is a prediction. A state's shares are as the DFT code divides it among the atoms, and another division would give other shares.", "zero_of_the_shifts": "The blank only adds HfO₂ to HfO₂, which should shift nothing, yet its vacuum step lies 0.41 ± 0.05 V from that of the stack with no layer, for an unknown cause. So the zero of these shifts is unsure by about that much, and those from the blank were mostly more negative than the measured ones.", "threshold_shift_of_all_cells_V": {"mean": -0.475, "standard_error": 0.065, "cells": 122, "mean_from_the_stack_with_no_layer": -0.058}, "r2SCAN": {"vacuum_step_hafnia_less_silica_eV": -1.077, "slab_gap_eV": 1.347, "highest_filled_state_shares": {"O": 0.92, "Si": 0.0, "Hf": 0.02, "Ce": 0.05, "Al": 0.01}, "lowest_empty_state_shares": {"O": 0.03, "Si": 0.0, "Hf": 0.0, "Ce": 0.97, "Al": 0.0}, "threshold_shift_V": -0.796, "largest_force_left_eV_per_angstrom": 0.46, "dopants": {"Al": {"effective_coordination_number": 4.0, "oxygen_bond_angstrom": 1.771, "share_of_its_oxygens_on_Si": 0.24, "share_of_its_oxygens_on_Hf": 0.48}, "Ce": {"effective_coordination_number": 5.2, "oxygen_bond_angstrom": 2.26, "share_of_its_oxygens_on_Si": 0.29, "share_of_its_oxygens_on_Hf": 0.52}}, "Si_O_Si_bridges": 42, "oxygens_on_one_Si": 12, "O_O_bonds": 0}, "structure_from_the_learned_potentials": {"cell_angstrom": [10.5, 10.5, 30.0], "elements": "O O O O Si O O Si O Si O Si O O O O O Si Si O O Si Si Si O Si O O O Si O O O Si Si O O O Si O Si O O Si O Si O O Si O O O O O Si O O O O O O Si O Si Si O O O Si O O Si O O Hf O O O O O Hf O Hf Hf O O O Hf Hf O Hf Hf O O Hf Hf O O O O O O O O O Hf O O Hf Hf O O O O O O O Hf O O O Hf Hf Hf O Hf Hf O O O Hf O O O Hf O O O Hf O Hf O Hf O O Ce O O O O O O O Ce O Ce O Al O O O O O O Ce Ce Al O O O Al Al Al O Al Ce O", "tags": "111010101100111010101010011111110101000001110000000000011001110011110001112212122212112122222111111122121221212212112121112111222212211221112122111111111111111111111111111111111", "positions_angstrom": [[2.562, 5.843, 11.546], [7.528, 8.106, 9.798], [2.774, 2.556, 14.969], [5.884, 2.443, 5.524], [4.005, 2.431, 16.025], [0.564, 1.267, 5.439], [10.174, 0.355, 11.834], [8.22, 1.629, 8.324], [8.923, 6.246, 9.613], [3.688, 5.54, 10.397], [4.979, 0.571, 7.29], [3.121, 4.092, 7.707], [6.986, 0.323, 12.241], [0.218, 9.814, 9.406], [7.254, 6.001, 11.668], [8.508, 2.124, 5.285], [9.863, 8.428, 14.411], [9.2, 8.319, 5.902], [1.366, 8.693, 9.031], [8.0, 7.351, 5.295], [5.581, 0.605, 10.011], [5.835, 0.018, 8.543], [9.674, 7.282, 13.321], [1.862, 1.843, 8.802], [3.276, 1.653, 5.655], [4.251, 8.038, 8.966], [8.732, 1.435, 9.863], [3.056, 5.067, 8.994], [0.508, 6.545, 12.756], [1.674, 7.207, 11.723], [0.149, 3.266, 13.87], [1.101, 7.573, 10.234], [7.012, 6.582, 7.572], [7.383, 5.303, 13.149], [3.934, 6.487, 6.194], [2.964, 8.988, 9.292], [9.583, 1.3, 7.521], [5.411, 6.386, 5.5], [4.66, 1.943, 6.474], [0.157, 7.94, 5.252], [6.974, 6.236, 5.971], [3.614, 1.432, 17.311], [3.18, 2.08, 9.789], [10.136, 0.635, 10.247], [1.915, 0.639, 7.71], [9.534, 1.0, 5.918], [1.792, 3.168, 7.839], [2.84, 7.321, 5.335], [8.152, 7.243, 8.533], [7.395, 0.229, 8.136], [2.162, 9.77, 5.449], [4.149, 7.168, 7.636], [7.429, 4.682, 5.653], [3.195, 5.057, 6.419], [1.643, 8.293, 5.832], [4.471, 9.948, 12.274], [4.474, 6.944, 10.167], [9.048, 9.944, 5.65], [7.467, 2.858, 7.566], [5.798, 6.56, 16.82], [8.545, 6.285, 13.905], [5.489, 0.513, 11.65], [4.41, 3.12, 7.563], [1.981, 0.748, 6.064], [3.714, 2.794, 11.186], [0.707, 1.786, 9.883], [5.502, 8.96, 8.638], [2.45, 2.947, 12.201], [7.337, 3.072, 5.958], [9.196, 7.953, 7.504], [1.437, 8.235, 7.429], [8.174, 7.045, 10.864], [8.578, 1.565, 14.928], [0.39, 8.951, 21.09], [2.165, 0.515, 24.32], [0.413, 6.914, 24.744], [0.262, 0.477, 14.441], [2.169, 9.762, 22.736], [3.907, 3.369, 21.08], [5.666, 9.769, 22.732], [9.164, 0.516, 24.318], [5.666, 7.242, 22.933], [9.011, 9.645, 20.599], [5.665, 0.519, 24.316], [8.215, 7.619, 16.476], [4.48, 3.844, 16.61], [5.665, 1.992, 22.926], [0.464, 2.144, 19.227], [7.417, 8.356, 23.216], [7.416, 4.473, 24.689], [5.665, 5.768, 24.321], [0.417, 3.101, 23.218], [3.917, 4.473, 24.693], [3.892, 0.503, 20.685], [7.502, 7.19, 18.371], [4.002, 1.987, 19.346], [2.285, 8.382, 19.002], [5.719, 3.135, 19.183], [6.935, 5.938, 19.943], [3.932, 5.772, 20.017], [0.416, 4.471, 24.689], [9.166, 7.237, 22.923], [0.5, 3.282, 20.984], [7.419, 6.916, 24.743], [7.317, 0.545, 20.819], [7.416, 3.106, 23.215], [2.166, 7.234, 22.93], [0.844, 7.81, 16.761], [3.914, 8.354, 23.22], [7.514, 1.949, 19.416], [7.416, 9.724, 24.691], [0.414, 9.721, 24.687], [7.404, 3.417, 21.077], [2.166, 1.984, 22.928], [5.692, 0.632, 18.899], [3.987, 8.471, 20.961], [3.914, 6.914, 24.748], [5.666, 4.565, 20.614], [9.167, 1.987, 22.928], [7.336, 8.559, 21.187], [10.086, 10.087, 16.736], [2.116, 4.688, 20.47], [3.915, 3.105, 23.218], [4.04, 7.502, 18.869], [4.459, 4.236, 10.93], [2.238, 9.64, 20.575], [2.165, 5.765, 24.321], [5.665, 4.52, 22.734], [3.915, 1.664, 24.744], [3.917, 9.723, 24.693], [6.566, 7.405, 15.124], [7.414, 1.666, 24.741], [9.163, 9.765, 22.733], [6.152, 5.716, 14.078], [5.718, 9.79, 20.582], [9.166, 4.514, 22.732], [0.416, 1.663, 24.747], [0.808, 5.168, 16.06], [9.831, 4.344, 17.221], [8.974, 5.821, 18.296], [9.165, 5.767, 24.315], [9.498, 0.907, 19.764], [0.416, 8.351, 23.215], [2.168, 4.513, 22.737], [7.204, 9.466, 14.969], [9.31, 5.11, 20.499], [4.842, 1.966, 11.978], [2.319, 3.091, 19.136], [8.744, 8.56, 18.974], [3.389, 5.528, 14.764], [1.686, 0.488, 19.153], [7.787, 1.172, 17.509], [1.01, 5.223, 18.69], [1.833, 4.519, 14.037], [7.9, 3.813, 13.098], [1.673, 1.076, 13.359], [4.024, 9.166, 17.234], [9.769, 8.437, 16.252], [2.402, 8.332, 12.566], [0.014, 2.3, 17.199], [4.881, 8.164, 14.546], [9.128, 3.345, 19.015], [5.279, 1.556, 15.457], [5.853, 8.433, 18.963], [8.578, 10.389, 13.504], [2.096, 9.833, 16.915], [4.371, 5.533, 16.26], [2.806, 10.055, 14.711], [8.582, 4.09, 15.829], [0.555, 5.913, 21.09], [3.732, 9.012, 13.558], [9.29, 1.143, 16.549], [1.485, 6.253, 17.309], [3.239, 6.347, 17.373], [8.928, 3.214, 14.37], [5.854, 0.042, 16.73], [8.988, 7.948, 11.974]]}, "structure_after_r2SCAN": {"cell_angstrom": [10.5, 10.5, 30.0], "elements": "O O O O Si O O Si O Si O Si O O O O O Si Si O O Si Si Si O Si O O O Si O O O Si Si O O O Si O Si O O Si O Si O O Si O O O O O Si O O O O O O Si O Si Si O O O Si O O Si O O Hf O O O O O Hf O Hf Hf O O O Hf Hf O Hf Hf O O Hf Hf O O O O O O O O O Hf O O Hf Hf O O O O O O O Hf O O O Hf Hf Hf O Hf Hf O O O Hf O O O Hf O O O Hf O Hf O Hf O O Ce O O O O O O O Ce O Ce O Al O O O O O O Ce Ce Al O O O Al Al Al O Al Ce O", "tags": "111010101100111010101010011111110101000001110000000000011001110011110001112212122212112122222111111122121221212212112121112111222212211221112122111111111111111111111111111111111", "positions_angstrom": [[2.578, 5.911, 11.496], [7.517, 8.052, 9.824], [2.466, 2.368, 14.763], [5.884, 2.443, 5.524], [3.761, 2.194, 15.718], [0.564, 1.267, 5.439], [10.063, 0.18, 11.717], [8.22, 1.629, 8.324], [8.903, 6.179, 9.559], [3.723, 5.523, 10.399], [4.979, 0.571, 7.29], [3.121, 4.092, 7.707], [6.99, 0.285, 12.132], [0.187, 9.781, 9.322], [7.173, 5.827, 11.553], [8.508, 2.124, 5.285], [9.495, 8.06, 14.479], [9.2, 8.319, 5.902], [1.336, 8.651, 9.008], [8.0, 7.351, 5.295], [5.583, 0.712, 9.956], [5.835, 0.018, 8.543], [9.622, 6.996, 13.31], [1.862, 1.843, 8.802], [3.276, 1.653, 5.655], [4.25, 8.013, 8.983], [8.736, 1.471, 9.85], [3.078, 5.051, 9.002], [0.579, 6.567, 12.73], [1.613, 7.222, 11.602], [-0.055, 2.852, 13.561], [0.977, 7.481, 10.121], [7.012, 6.582, 7.572], [7.405, 5.046, 12.985], [3.934, 6.487, 6.194], [2.93, 8.913, 9.334], [9.583, 1.3, 7.521], [5.411, 6.386, 5.5], [4.66, 1.943, 6.474], [0.157, 7.94, 5.252], [6.974, 6.236, 5.971], [3.502, 1.098, 16.952], [3.188, 2.066, 9.763], [10.097, 0.584, 10.166], [1.915, 0.639, 7.71], [9.534, 1.0, 5.918], [1.792, 3.168, 7.839], [2.84, 7.321, 5.335], [8.152, 7.243, 8.533], [7.395, 0.229, 8.136], [2.162, 9.77, 5.449], [4.149, 7.168, 7.636], [7.429, 4.682, 5.653], [3.195, 5.057, 6.419], [1.643, 8.293, 5.832], [4.538, 9.807, 12.07], [4.547, 6.9, 10.147], [9.048, 9.944, 5.65], [7.467, 2.858, 7.566], [5.303, 6.282, 16.732], [8.883, 5.599, 13.539], [5.482, 0.496, 11.579], [4.41, 3.12, 7.563], [1.981, 0.748, 6.064], [3.683, 2.764, 11.175], [0.729, 1.709, 9.91], [5.481, 8.974, 8.696], [2.352, 2.935, 12.087], [7.337, 3.072, 5.958], [9.196, 7.953, 7.504], [1.437, 8.235, 7.429], [8.114, 6.894, 10.823], [8.416, 1.208, 14.637], [0.346, 8.702, 20.693], [2.117, 0.22, 23.908], [0.365, 6.619, 24.332], [0.106, 0.043, 14.202], [2.12, 9.467, 22.324], [3.837, 3.085, 20.686], [5.618, 9.474, 22.32], [9.116, 0.221, 23.906], [5.618, 6.947, 22.521], [9.009, 9.449, 20.216], [5.617, 0.224, 23.905], [7.744, 7.56, 16.406], [4.194, 3.542, 16.461], [5.617, 1.697, 22.515], [0.41, 1.952, 18.796], [7.368, 8.061, 22.804], [7.368, 4.178, 24.277], [5.617, 5.473, 23.909], [0.369, 2.806, 22.806], [3.868, 4.178, 24.281], [3.828, 0.262, 20.321], [7.419, 7.098, 18.383], [3.93, 1.742, 18.964], [2.226, 8.206, 18.598], [5.649, 2.897, 18.787], [6.926, 5.656, 19.749], [3.875, 5.498, 19.638], [0.367, 4.176, 24.278], [9.118, 6.942, 22.512], [0.451, 3.015, 20.596], [7.37, 6.621, 24.331], [7.269, 0.241, 20.465], [7.368, 2.811, 22.804], [2.117, 6.939, 22.518], [0.56, 7.56, 16.663], [3.866, 8.059, 22.808], [7.427, 1.699, 19.099], [7.368, 9.429, 24.279], [0.366, 9.426, 24.275], [7.316, 3.106, 20.703], [2.117, 1.69, 22.517], [5.614, 0.409, 18.562], [3.919, 8.216, 20.565], [3.865, 6.619, 24.336], [5.585, 4.296, 20.232], [9.118, 1.692, 22.517], [7.361, 8.218, 20.629], [9.973, 9.898, 16.535], [2.073, 4.41, 20.108], [3.867, 2.81, 22.806], [3.942, 7.229, 18.429], [4.447, 4.202, 10.964], [2.182, 9.417, 20.185], [2.117, 5.47, 23.91], [5.617, 4.225, 22.322], [3.867, 1.37, 24.332], [3.869, 9.428, 24.281], [6.081, 7.267, 15.107], [7.366, 1.371, 24.33], [9.115, 9.47, 22.321], [6.333, 5.648, 14.03], [5.615, 9.558, 20.187], [9.118, 4.219, 22.32], [0.367, 1.368, 24.336], [0.505, 4.972, 15.739], [9.529, 4.079, 16.841], [8.78, 5.627, 17.9], [9.117, 5.472, 23.904], [9.448, 0.703, 19.396], [0.368, 8.056, 22.803], [2.12, 4.218, 22.325], [6.759, 9.263, 14.756], [9.302, 4.84, 20.115], [4.732, 1.876, 12.006], [2.272, 2.864, 18.722], [8.955, 8.338, 18.495], [3.218, 5.206, 14.525], [1.611, 0.281, 18.786], [7.68, 0.953, 17.174], [0.709, 4.801, 18.386], [1.574, 4.352, 13.776], [7.606, 3.484, 12.824], [1.428, 0.936, 13.167], [3.941, 8.869, 16.804], [9.434, 8.235, 16.486], [2.199, 8.541, 12.262], [-0.109, 2.103, 16.804], [4.478, 7.804, 14.168], [8.989, 3.103, 18.649], [5.076, 1.486, 15.045], [5.722, 8.236, 18.588], [8.498, 9.997, 13.322], [1.957, 9.518, 16.585], [3.994, 5.199, 16.1], [2.748, 10.012, 14.466], [8.294, 3.682, 15.491], [0.559, 5.688, 20.7], [3.608, 8.97, 13.272], [9.186, 0.917, 16.238], [1.132, 5.963, 17.084], [2.855, 6.04, 17.143], [8.702, 2.852, 14.016], [5.735, -0.022, 16.32], [8.893, 7.731, 12.007]]}, "run_times": ["melt and quench of 2 cells with the learned potential PET-MAD, 64 runs (177 atoms): 2,208 to 4,843 s each on 4 vCPUs (AMD EPYC, Intel Xeon).", "r²SCAN relaxation, 127 runs (177 atoms): 506 to 12,526 s each on 16 vCPUs (AMD EPYC, Intel Xeon).", "HSE06 single point, 4 runs (177 atoms): 598 to 713 s each on 16 vCPUs (AMD EPYC).", "r²SCAN relaxation, with no result as it passed its time limit: 21,604 s on 16 vCPUs (AMD EPYC)."]}